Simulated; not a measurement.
{"series": "A molecule breaks one of its bonds on a bare surface (the surface: bare Ru(0001))", "what_changes": "the etchant", "about": "These values are gathered from the members' own records, and the series may have further members that aren't given here. A pair of members is compared in the methods that have both. The methods disagree on it if two put it in opposite orders, each by more than any stated margin, and it's otherwise too close to tell if one is within that margin. Signs are counted likewise. A percentage is null where the mean size is within the margin. Agreement between methods doesn't show that they're right.", "quantities": [{"quantity": "the barrier from the lowest earlier minimum on the surface to the saddle, in eV", "methods_and_checks": ["Plane-wave PAW DFT on slabs in the DFT code, with no zero-point terms. A learned potential proposed the structures, r²SCAN+rVV10 converged them, and any other method is a single point on those. This sort of step hasn't been checked against measurements. Where 17 saddles from the same search were set against experiments, mostly for small molecules on silicon and metals, r²SCAN+rVV10's energy from the gas was off by 0.38 eV on average (70% of their mean size), and too low in 16. In a related check of 14 measured bonds of H, O, Cl and I atoms to metals, r²SCAN+rVV10 overbound by a mean 12% (28% in the four with a halogen), where RPBE erred by 5%. RPBE has no dispersion term, so can put a state that dispersion binds, as it does a large adsorbed molecule, far too high. The methods' agreement is therefore also counted without it."], "members": [{"member": "CCl₄", "note": "A path with no barrier was found. "}, {"member": "CF₄", "r²SCAN+rVV10": 1.7, "rev-vdW-DF2": 1.57, "RPBE": 1.69}, {"member": "CHF₃", "note": "Its own record lists a doubt. ", "r²SCAN+rVV10": 1.67, "rev-vdW-DF2": 1.6, "RPBE": 1.8}, {"member": "CH₃Cl", "r²SCAN+rVV10": 0.62, "rev-vdW-DF2": 0.64, "RPBE": 0.96}, {"member": "CH₃F", "note": "No path was found."}, {"member": "ClF₃", "note": "A path with no barrier was found."}, {"member": "Cl₂", "note": "A path with no barrier was found."}, {"member": "HBr", "note": "A path with no barrier was found."}, {"member": "HCl", "note": "A path with no barrier was found."}, {"member": "HF", "r²SCAN+rVV10": 0.38, "rev-vdW-DF2": 0.36, "RPBE": 0.46}, {"member": "NF₃", "note": "Its own record lists a doubt. Its path leads to F (on 2 Ru) + 2 F (each on 3 Ru) + N (on 1 Ru), in a form 1.90 eV above the lowest product found in r²SCAN+rVV10. The barrier to that one wasn't calculated.", "r²SCAN+rVV10": 0.01, "rev-vdW-DF2": -0.02, "RPBE": -0.01}, {"member": "O₂", "note": "A path with no barrier was found."}, {"member": "O₃", "note": "A path with no barrier was found."}, {"member": "SF₆", "note": "Its own record lists a doubt. Its path leads to 3 F (each on 1 Ru) + SF₃ (near the surface, with no covalent bond to it), in a form 1.50 eV above the lowest product found in r²SCAN+rVV10. The barrier to that one wasn't calculated.", "r²SCAN+rVV10": 0.22, "rev-vdW-DF2": 0.08, "RPBE": 0.41}, {"member": "XeF₂", "note": "A path with no barrier was found."}], "agreement": {"margin": 0.03, "all methods but RPBE": {"on_each_member's_sign": {"agree": 5, "disagree": 0, "too_close_to_tell": 1}, "on_each_pair's_order": {"agree": 14, "disagree": 0, "too_close_to_tell": 1}}, "all methods": {"on_each_member's_sign": {"agree": 5, "disagree": 0, "too_close_to_tell": 1}, "on_each_pair's_order": {"agree": 14, "disagree": 0, "too_close_to_tell": 1}}, "rev-vdW-DF2 against r²SCAN+rVV10": {"on_each_member's_sign": {"agree": 5, "disagree": 0, "too_close_to_tell": 1}, "on_each_pair's_order": {"agree": 14, "disagree": 0, "too_close_to_tell": 1}, "mean_difference": -0.0617, "mean_absolute_difference_as_percent_of_the_mean_size": 8.9, "mean_absolute_difference_in_changes_between_members_as_percent_of_their_mean_size": 9.0}, "RPBE against r²SCAN+rVV10": {"on_each_member's_sign": {"agree": 5, "disagree": 0, "too_close_to_tell": 1}, "on_each_pair's_order": {"agree": 14, "disagree": 0, "too_close_to_tell": 1}, "mean_difference": 0.118, "mean_absolute_difference_as_percent_of_the_mean_size": 16.7, "mean_absolute_difference_in_changes_between_members_as_percent_of_their_mean_size": 18.8}}}, {"quantity": "the largest rise on the whole way from the reactants to the products, any desorption included, in eV", "methods_and_checks": ["Plane-wave PAW DFT on slabs in the DFT code, with no zero-point terms. A learned potential proposed the structures, r²SCAN+rVV10 converged them, and any other method is a single point on those. This sort of step hasn't been checked against measurements. Where 17 saddles from the same search were set against experiments, mostly for small molecules on silicon and metals, r²SCAN+rVV10's energy from the gas was off by 0.38 eV on average (70% of their mean size), and too low in 16. In a related check of 14 measured bonds of H, O, Cl and I atoms to metals, r²SCAN+rVV10 overbound by a mean 12% (28% in the four with a halogen), where RPBE erred by 5%. RPBE has no dispersion term, so can put a state that dispersion binds, as it does a large adsorbed molecule, far too high. The methods' agreement is therefore also counted without it."], "members": [{"member": "CCl₄", "note": "A path with no barrier was found. The rise from the adsorbed complex is unknown. "}, {"member": "CF₄", "r²SCAN+rVV10": 1.7, "rev-vdW-DF2": 1.57, "RPBE": 1.88}, {"member": "CHF₃", "note": "Its own record lists a doubt. ", "r²SCAN+rVV10": 1.67, "rev-vdW-DF2": 1.6, "RPBE": 2.04}, {"member": "CH₃Cl", "r²SCAN+rVV10": 0.62, "rev-vdW-DF2": 0.64, "RPBE": 1.0}, {"member": "CH₃F", "note": "No path was found."}, {"member": "ClF₃", "note": "No saddle was found. Its own record lists a doubt.", "r²SCAN+rVV10": 0.0}, {"member": "Cl₂", "note": "No saddle was found.", "r²SCAN+rVV10": 0.0}, {"member": "HBr", "note": "No saddle was found.", "r²SCAN+rVV10": 0.0}, {"member": "HCl", "note": "No saddle was found.", "r²SCAN+rVV10": 0.0}, {"member": "HF", "r²SCAN+rVV10": 0.38, "rev-vdW-DF2": 0.36, "RPBE": 0.55}, {"member": "NF₃", "note": "Its own record lists a doubt. Its path leads to F (on 2 Ru) + 2 F (each on 3 Ru) + N (on 1 Ru), in a form 1.90 eV above the lowest product found in r²SCAN+rVV10. The barrier to that one wasn't calculated.", "r²SCAN+rVV10": 0.01, "rev-vdW-DF2": 0.0, "RPBE": 0.25}, {"member": "O₂", "note": "No saddle was found.", "r²SCAN+rVV10": 0.0}, {"member": "O₃", "note": "No saddle was found. Its own record lists a doubt.", "r²SCAN+rVV10": 0.0}, {"member": "SF₆", "note": "Its own record lists a doubt. Its path leads to 3 F (each on 1 Ru) + SF₃ (near the surface, with no covalent bond to it), in a form 1.50 eV above the lowest product found in r²SCAN+rVV10. The barrier to that one wasn't calculated.", "r²SCAN+rVV10": 0.22, "rev-vdW-DF2": 0.08, "RPBE": 0.63}, {"member": "XeF₂", "note": "No saddle was found.", "r²SCAN+rVV10": 0.0}], "agreement": {"margin": 0.03, "all methods but RPBE": {"on_each_member's_sign": {"agree": 5, "disagree": 0, "too_close_to_tell": 1}, "on_each_pair's_order": {"agree": 14, "disagree": 0, "too_close_to_tell": 1}}, "all methods": {"on_each_member's_sign": {"agree": 5, "disagree": 0, "too_close_to_tell": 1}, "on_each_pair's_order": {"agree": 13, "disagree": 1, "too_close_to_tell": 1}}, "rev-vdW-DF2 against r²SCAN+rVV10": {"on_each_member's_sign": {"agree": 5, "disagree": 0, "too_close_to_tell": 1}, "on_each_pair's_order": {"agree": 14, "disagree": 0, "too_close_to_tell": 1}, "mean_difference": -0.0583, "mean_absolute_difference_as_percent_of_the_mean_size": 8.5, "mean_absolute_difference_in_changes_between_members_as_percent_of_their_mean_size": 9.3}, "RPBE against r²SCAN+rVV10": {"on_each_member's_sign": {"agree": 5, "disagree": 0, "too_close_to_tell": 1}, "on_each_pair's_order": {"agree": 13, "disagree": 1, "too_close_to_tell": 1}, "mean_difference": 0.292, "mean_absolute_difference_as_percent_of_the_mean_size": 38.0, "mean_absolute_difference_in_changes_between_members_as_percent_of_their_mean_size": 14.8}}}, {"quantity": "the saddle's energy from the gas, in eV", "methods_and_checks": ["Plane-wave PAW DFT on slabs in the DFT code, with no zero-point terms. A learned potential proposed the structures, r²SCAN+rVV10 converged them, and any other method is a single point on those. This sort of step hasn't been checked against measurements. Where 17 saddles from the same search were set against experiments, mostly for small molecules on silicon and metals, r²SCAN+rVV10's energy from the gas was off by 0.38 eV on average (70% of their mean size), and too low in 16. In a related check of 14 measured bonds of H, O, Cl and I atoms to metals, r²SCAN+rVV10 overbound by a mean 12% (28% in the four with a halogen), where RPBE erred by 5%. RPBE has no dispersion term, so can put a state that dispersion binds, as it does a large adsorbed molecule, far too high. The methods' agreement is therefore also counted without it."], "members": [{"member": "CCl₄", "note": "A path with no barrier was found. "}, {"member": "CF₄", "r²SCAN+rVV10": 1.46, "rev-vdW-DF2": 1.45, "RPBE": 1.88}, {"member": "CHF₃", "note": "Its own record lists a doubt. ", "r²SCAN+rVV10": 1.4, "rev-vdW-DF2": 1.46, "RPBE": 2.04}, {"member": "CH₃Cl", "r²SCAN+rVV10": -0.17, "rev-vdW-DF2": 0.0, "RPBE": 1.0}, {"member": "CH₃F", "note": "No path was found."}, {"member": "ClF₃", "note": "A path with no barrier was found."}, {"member": "Cl₂", "note": "A path with no barrier was found."}, {"member": "HBr", "note": "A path with no barrier was found."}, {"member": "HCl", "note": "A path with no barrier was found."}, {"member": "HF", "r²SCAN+rVV10": 0.05, "rev-vdW-DF2": 0.15, "RPBE": 0.55}, {"member": "NF₃", "note": "Its own record lists a doubt. Its path leads to F (on 2 Ru) + 2 F (each on 3 Ru) + N (on 1 Ru), in a form 1.90 eV above the lowest product found in r²SCAN+rVV10. The barrier to that one wasn't calculated.", "r²SCAN+rVV10": -0.62, "rev-vdW-DF2": -0.48, "RPBE": 0.24}, {"member": "O₂", "note": "A path with no barrier was found."}, {"member": "O₃", "note": "A path with no barrier was found."}, {"member": "SF₆", "note": "Its own record lists a doubt. Its path leads to 3 F (each on 1 Ru) + SF₃ (near the surface, with no covalent bond to it), in a form 1.50 eV above the lowest product found in r²SCAN+rVV10. The barrier to that one wasn't calculated.", "r²SCAN+rVV10": -0.09, "rev-vdW-DF2": -0.1, "RPBE": 0.63}, {"member": "XeF₂", "note": "A path with no barrier was found."}], "agreement": {"margin": 0.03, "all methods but RPBE": {"on_each_member's_sign": {"agree": 5, "disagree": 0, "too_close_to_tell": 1}, "on_each_pair's_order": {"agree": 13, "disagree": 1, "too_close_to_tell": 1}}, "all methods": {"on_each_member's_sign": {"agree": 3, "disagree": 3}, "on_each_pair's_order": {"agree": 11, "disagree": 4}}, "rev-vdW-DF2 against r²SCAN+rVV10": {"on_each_member's_sign": {"agree": 5, "disagree": 0, "too_close_to_tell": 1}, "on_each_pair's_order": {"agree": 13, "disagree": 1, "too_close_to_tell": 1}, "mean_difference": 0.075, "mean_absolute_difference_as_percent_of_the_mean_size": 12.9, "mean_absolute_difference_in_changes_between_members_as_percent_of_their_mean_size": 9.1}, "RPBE against r²SCAN+rVV10": {"on_each_member's_sign": {"agree": 3, "disagree": 3}, "on_each_pair's_order": {"agree": 11, "disagree": 4}, "mean_difference": 0.718, "mean_absolute_difference_as_percent_of_the_mean_size": 113.7, "mean_absolute_difference_in_changes_between_members_as_percent_of_their_mean_size": 32.2}}}, {"quantity": "the adsorption energy, in eV", "methods_and_checks": ["Plane-wave PAW DFT on slabs in the DFT code, with no zero-point terms. A learned potential proposed the structures, r²SCAN+rVV10 converged them, and any other method is a single point on those. This sort of step hasn't been checked against measurements. Where 17 saddles from the same search were set against experiments, mostly for small molecules on silicon and metals, r²SCAN+rVV10's energy from the gas was off by 0.38 eV on average (70% of their mean size), and too low in 16. In a related check of 14 measured bonds of H, O, Cl and I atoms to metals, r²SCAN+rVV10 overbound by a mean 12% (28% in the four with a halogen), where RPBE erred by 5%. RPBE has no dispersion term, so can put a state that dispersion binds, as it does a large adsorbed molecule, far too high. The methods' agreement is therefore also counted without it."], "members": [{"member": "CCl₄", "r²SCAN+rVV10": -1.63, "rev-vdW-DF2": -1.33, "RPBE": 0.12}, {"member": "CF₄", "r²SCAN+rVV10": -0.24, "rev-vdW-DF2": -0.13, "RPBE": 0.19}, {"member": "CHF₃", "note": "Its own record lists a doubt. ", "r²SCAN+rVV10": -0.28, "rev-vdW-DF2": -0.14, "RPBE": 0.23}, {"member": "CH₃Cl", "r²SCAN+rVV10": -0.79, "rev-vdW-DF2": -0.64, "RPBE": 0.04}, {"member": "CH₃F", "r²SCAN+rVV10": -0.42, "rev-vdW-DF2": -0.26, "RPBE": 0.2}, {"member": "HCl", "r²SCAN+rVV10": -0.46, "rev-vdW-DF2": -0.35, "RPBE": 0.14}, {"member": "HF", "r²SCAN+rVV10": -0.33, "rev-vdW-DF2": -0.2, "RPBE": 0.08}, {"member": "NF₃", "note": "Its own record lists a doubt.", "r²SCAN+rVV10": -0.63, "rev-vdW-DF2": -0.46, "RPBE": 0.25}, {"member": "O₂", "r²SCAN+rVV10": -2.28, "rev-vdW-DF2": -2.32, "RPBE": -1.51}, {"member": "SF₆", "note": "Its own record lists a doubt.", "r²SCAN+rVV10": -0.31, "rev-vdW-DF2": -0.18, "RPBE": 0.22}], "agreement": {"margin": 0.03, "all methods but RPBE": {"on_each_member's_sign": {"agree": 10, "disagree": 0}, "on_each_pair's_order": {"agree": 42, "disagree": 0, "too_close_to_tell": 3}}, "all methods": {"on_each_member's_sign": {"agree": 1, "disagree": 9}, "on_each_pair's_order": {"agree": 27, "disagree": 9, "too_close_to_tell": 9}}, "rev-vdW-DF2 against r²SCAN+rVV10": {"on_each_member's_sign": {"agree": 10, "disagree": 0}, "on_each_pair's_order": {"agree": 42, "disagree": 0, "too_close_to_tell": 3}, "mean_difference": 0.136, "mean_absolute_difference_as_percent_of_the_mean_size": 19.5, "mean_absolute_difference_in_changes_between_members_as_percent_of_their_mean_size": 12.2}, "RPBE against r²SCAN+rVV10": {"on_each_member's_sign": {"agree": 1, "disagree": 9}, "on_each_pair's_order": {"agree": 27, "disagree": 9, "too_close_to_tell": 9}, "mean_difference": 0.733, "mean_absolute_difference_as_percent_of_the_mean_size": 99.5, "mean_absolute_difference_in_changes_between_members_as_percent_of_their_mean_size": 56.3}}}, {"quantity": "the reaction energy, in eV", "methods_and_checks": ["Plane-wave PAW DFT on slabs in the DFT code, with no zero-point terms. A learned potential proposed the structures, r²SCAN+rVV10 converged them, and any other method is a single point on those. This sort of step hasn't been checked against measurements. Where 17 saddles from the same search were set against experiments, mostly for small molecules on silicon and metals, r²SCAN+rVV10's energy from the gas was off by 0.38 eV on average (70% of their mean size), and too low in 16. In a related check of 14 measured bonds of H, O, Cl and I atoms to metals, r²SCAN+rVV10 overbound by a mean 12% (28% in the four with a halogen), where RPBE erred by 5%. RPBE has no dispersion term, so can put a state that dispersion binds, as it does a large adsorbed molecule, far too high. The methods' agreement is therefore also counted without it. A member's note names its product. In a plain one just one of the gas's bonds has parted, no halogen has taken the site of one of the surface's anions, and no two of those have bonded. A product that has reacted further can lie far lower, and so doesn't compare with plain ones."], "members": [{"member": "CCl₄", "note": "The value isn't for a plain product, since two of the gas's bonds have parted. The lowest product found with just one bond parted has a fragment upside down or unbound. Bound through its central atom, that fragment parted further as DFT relaxed it. Its path ends as CCl₃ (on 2 Ru) + Cl (on 3 Ru), where the CCl₃ is held only through its Cl, with no bond from its C to the surface. It's to the lowest product found, which has other fragments than the path's end. The path's own is -2.62 eV in r²SCAN+rVV10. The lowest product found in which two of the gas's bonds have parted is CCl₂ (on 4 Ru) + 2 Cl (each on 3 Ru). DFT also met a lower product, in which more of the gas's bonds have parted, for a reaction energy of -8.38 eV in r²SCAN+rVV10.", "r²SCAN+rVV10": -6.34, "rev-vdW-DF2": -5.63, "RPBE": -3.83}, {"member": "CF₄", "note": "Its path ends as CF₃ (on 1 Ru) + F (on 3 Ru).", "r²SCAN+rVV10": -1.06, "rev-vdW-DF2": -0.76, "RPBE": 0.17}, {"member": "CHF₃", "note": "Its own record lists a doubt. Its path ends as CHF₂ (on 2 Ru) + F (on 1 Ru). It's to the lowest product found, which is at another bond or site than the path. The path's own is -0.80 eV in r²SCAN+rVV10. The lowest product found with no other bond of the gas parted is CHF₂ (on 2 Ru) + F (on 3 Ru).", "r²SCAN+rVV10": -0.99, "rev-vdW-DF2": -0.7, "RPBE": 0.18}, {"member": "CH₃Cl", "note": "Its path ends as CH₃ (on 3 Ru) + Cl (on 3 Ru). It's to the lowest product found, which is at another bond or site than the path. The path's own is -2.89 eV in r²SCAN+rVV10. The lowest product found with no other bond of the gas parted is another form of CH₃ (on 3 Ru) + Cl (on 3 Ru).", "r²SCAN+rVV10": -2.96, "rev-vdW-DF2": -2.59, "RPBE": -1.51}, {"member": "CH₃F", "note": "It ends as CH₃ (on 3 Ru) + F (on 3 Ru).", "r²SCAN+rVV10": -1.8, "rev-vdW-DF2": -1.46, "RPBE": -0.6}, {"member": "ClF₃", "note": "Its own record lists a doubt. The value isn't for a plain product, since three of the gas's bonds have parted. A separate search gave no usable product with just one of the gas's bonds parted. Its path ends as Cl (on 3 Ru) + F (on 2 Ru) + 2 F (each on 3 Ru). It's to the lowest product found, which is at another bond or site than the path. The path's own is -10.22 eV in r²SCAN+rVV10. The lowest product found with the same fragments as the path's end is Cl (on 3 Ru) + 3 F (each on 3 Ru).", "r²SCAN+rVV10": -10.54, "rev-vdW-DF2": -9.45, "RPBE": -8.2}, {"member": "Cl₂", "note": "Its path ends as 2 Cl (each on 3 Ru).", "r²SCAN+rVV10": -5.68, "rev-vdW-DF2": -5.12, "RPBE": -4.09}, {"member": "HBr", "note": "Its path ends as Br (on 3 Ru) + H (on 3 Ru). It's to the lowest product found, which is at another bond or site than the path. The path's own is -2.89 eV in r²SCAN+rVV10. The lowest product found is another form of Br (on 3 Ru) + H (on 3 Ru).", "r²SCAN+rVV10": -2.94, "rev-vdW-DF2": -2.63, "RPBE": -1.91}, {"member": "HCl", "note": "Its path ends as Cl (on 3 Ru) + H (on 3 Ru).", "r²SCAN+rVV10": -2.53, "rev-vdW-DF2": -2.24, "RPBE": -1.54}, {"member": "HF", "note": "Its path ends as F (on 3 Ru) + H (on 3 Ru). It's to the lowest product found, which is at another bond or site than the path. The path's own is -1.17 eV in r²SCAN+rVV10. The lowest product found is another form of F (on 3 Ru) + H (on 3 Ru).", "r²SCAN+rVV10": -1.25, "rev-vdW-DF2": -0.99, "RPBE": -0.5}, {"member": "NF₃", "note": "Its own record lists a doubt. The value isn't for a plain product, since three of the gas's bonds have parted. Its path ends as F (on 2 Ru) + 2 F (each on 3 Ru) + N (on 1 Ru). It's to the lowest product found, which is at another bond or site than the path. The path's own is -7.36 eV in r²SCAN+rVV10. The lowest product found with the same fragments as the path's end is 3 F (each on 3 Ru) + N (on 3 Ru). The lowest product found with just one bond parted gives -2.90 eV in r²SCAN+rVV10, but has a poor site or pose, and from a better one its fragments parted further as DFT relaxed them. DFT also met a product that has parted less than the one given, 2 F + NF, for a reaction energy of -6.47 eV in r²SCAN+rVV10.", "r²SCAN+rVV10": -9.26, "rev-vdW-DF2": -8.44, "RPBE": -7.18}, {"member": "O₂", "note": "Its path ends as 2 O (each on 3 Ru). It's to the lowest product found, which is at another bond or site than the path. The path's own is -5.82 eV in r²SCAN+rVV10. The lowest product found is another form of 2 O (each on 3 Ru).", "r²SCAN+rVV10": -6.04, "rev-vdW-DF2": -5.8, "RPBE": -4.78}, {"member": "O₃", "note": "Its own record lists a doubt. Its path ends as O (on 3 Ru) + O₂ (on 3 Ru).", "r²SCAN+rVV10": -7.19, "rev-vdW-DF2": -6.57, "RPBE": -5.39}, {"member": "SF₆", "note": "Its own record lists a doubt. The value isn't for a plain product, since three of the gas's bonds have parted. A separate search gave no usable product with just one of the gas's bonds parted. Its path ends as 3 F (each on 1 Ru) + SF₃ (near the surface, with no covalent bond to it), where the SF₃ is held as a cation, with a Bader charge of +0.7. It's to the lowest product found, which is at another bond or site than the path. The path's own is -2.72 eV in r²SCAN+rVV10. The lowest product found with the same fragments as the path's end is 3 F (each on 3 Ru) + SF₃ (on 1 Ru). DFT also met a lower product, in which more of the gas's bonds have parted, for a reaction energy of -8.98 eV in r²SCAN+rVV10.", "r²SCAN+rVV10": -4.22, "rev-vdW-DF2": -3.92, "RPBE": -2.82}, {"member": "XeF₂", "note": "Its path ends as F (on 3 Ru) + XeF (on 2 Ru).", "r²SCAN+rVV10": -2.86, "rev-vdW-DF2": -2.47, "RPBE": -1.69}], "agreement": {"margin": 0.03, "all methods but RPBE": {"on_each_member's_sign": {"agree": 15, "disagree": 0}, "on_each_pair's_order": {"agree": 103, "disagree": 1, "too_close_to_tell": 1}}, "all methods": {"on_each_member's_sign": {"agree": 13, "disagree": 2}, "on_each_pair's_order": {"agree": 99, "disagree": 3, "too_close_to_tell": 3}}, "rev-vdW-DF2 against r²SCAN+rVV10": {"on_each_member's_sign": {"agree": 15, "disagree": 0}, "on_each_pair's_order": {"agree": 103, "disagree": 1, "too_close_to_tell": 1}, "mean_difference": 0.459, "mean_absolute_difference_as_percent_of_the_mean_size": 10.5, "mean_absolute_difference_in_changes_between_members_as_percent_of_their_mean_size": 7.6}, "RPBE against r²SCAN+rVV10": {"on_each_member's_sign": {"agree": 13, "disagree": 2}, "on_each_pair's_order": {"agree": 99, "disagree": 3, "too_close_to_tell": 3}, "mean_difference": 1.46, "mean_absolute_difference_as_percent_of_the_mean_size": 33.5, "mean_absolute_difference_in_changes_between_members_as_percent_of_their_mean_size": 16.6}}}]}